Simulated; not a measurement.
{"formula": "MgTi11O20", "space_group": "Cm", "property": "Bader charges", "method": {"name": "r²SCAN+U (U = 1.4 eV on Ti), with Bader's analysis of the density", "program": "our DFT code", "known_error": "In our tests on over 100 crystals, our DFT code's and VASP's mean charges of an element differed by 0.01 e in the median, and by about 0.3 e at most, in perchlorates, where our DFT code's match a calculation with all the electrons."}, "notes": ["Sites are numbered by element in the order of the structure's list, and are given only where an element's atoms differ by 0.05 e or more.", "A Bader charge is not an oxidation state: in a salt it's usually smaller, and in an alloy it also counts how the atoms share the space.", "Our own script averages the atoms' charges, and gives any maximum of the density on a bond between two like atoms of a non-metal or metalloid to those atoms.", "The remaining notes are on the crystal's structure and ground state.", "r²SCAN+U can choose the wrong magnetic order, or give one to a crystal that really has none.", "A U can give moments to a compound with one d electron that really has none, as it does the metal SrVO₃, and VO₂, whose ions really pair."], "structure": {"cell": {"a": 7.584, "b": 19.995, "c": 5.304, "beta": 110.71}, "sites": [["Mg", "2a", -0.0065, 0, -0.0107], ["Ti", "2a", 0.4932, 0, 0.0041], ["Ti", "4b", 0.3028, 0.2499, 0.2265], ["Ti", "4b", 0.325, 0.0942, 0.34], ["Ti", "4b", 0.3324, 0.4068, 0.3459], ["Ti", "4b", 0.4679, 0.1563, 0.8864], ["Ti", "4b", 0.4668, 0.3444, 0.8831], ["O", "2a", 0.2901, 0, 0.1321], ["O", "2a", 0.7707, 0, 0.149], ["O", "4b", 0.0136, 0.2504, 0.069], ["O", "4b", 0.057, 0.4096, 0.239], ["O", "4b", 0.0502, 0.0899, 0.2308], ["O", "4b", 0.2383, 0.34, 0.9951], ["O", "4b", 0.2509, 0.1605, 0.9911], ["O", "4b", 0.3733, 0.3185, 0.5096], ["O", "4b", 0.3807, 0.1846, 0.5325], ["O", "4b", 0.4188, 0.4328, 0.6903], ["O", "4b", 0.4299, 0.0656, 0.729]], "relaxed_in": "r²SCAN+U (U = 1.4 eV on Ti)", "starting_structure": "a calculated one from the Materials Project"}, "values": {"mean_charges_e": {"Mg": 1.77, "Ti": 2.21, "O": -1.3}, "charges_of_unlike_sites_e": {"Ti1": 2.36, "Ti2": 2.08, "Ti3": 2.08, "Ti4": 2.34, "Ti5": 2.35, "Ti6": 2.11, "O1": -1.35, "O2": -1.36, "O3": -1.35, "O4": -1.32, "O5": -1.37, "O6": -1.31, "O7": -1.32, "O8": -1.26, "O9": -1.25, "O10": -1.25, "O11": -1.24}, "mean_basin_volumes_Å3": {"Mg": 4.8, "Ti": 7.8, "O": 14.3}}, "ground_state": {"method": "r²SCAN+U", "program": "our DFT code", "energy_above_hull_meV_per_atom": 0, "magnetic_order": "antiferromagnetic"}, "notes_on_the_results": {"notes": ["The remaining notes are on the crystal's structure and ground state.", "An estimate puts this formula's other structure higher. It rests on a stored DFT result in our DFT code's r²SCAN+U+rVV10, shifted by a fit to the scale of our DFT code's r²SCAN+U. Only the shift depends on a structure that a learned potential relaxed."]}, "run_times": {"this_property": ["Our DFT code, r²SCAN+U single point with Bader charges (64 atoms, 48 k-points, spin-polarised): 3.3 min on 16 vCPUs (AMD EPYC)."]}}